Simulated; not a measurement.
{"formula": "Sr6GaN5", "space_group": "P6_3/mcm", "property": "surface energy and band edges", "of": {"face": "(1 0 -1 2)", "termination": "Sr, with N at 0.24 Å beneath it as cut"}, "method": {"name": "r²SCAN on a slab, with HSE06 for the band edges that are marked so", "program": "dft", "known_error": "In our tests on ten faces, ionisation energies were on average 0.4 eV off in HSE06 and 0.8 in r²SCAN, and up to 1.1 and 1.7 too low (MgO), and seven faces' affinities 0.3 and 0.4 eV off on average, and up to 0.9 and 1.2; the surface energy is untested."}, "notes": ["The cut breaks 13.8 Sr–N (2.59 to 2.92 Å) bonds per nm², for the two new faces together.", "The slab is bare and stoichiometric. A learned potential (PET-OMat) chose its cut and starting positions, from which r²SCAN relaxed it, with its middle held. A reconstruction may have been missed."], "caution": "Some of these results are doubtful; see the notes after them.", "structure": {"cell": {"a": 6.671, "c": 12.989}, "sites": [["Sr", "12k", 0.4077, 0, 0.1241], ["Ga", "2a", 0, 0, 0.25], ["N", "4d", "1/3", "2/3", 0], ["N", "6g", 0.7161, 0, 0.25]], "relaxed_in": "r²SCAN", "starting_structure": "a measured one from the Crystallography Open Database", "slab": {"atoms": 120, "thickness_A": 21.6, "surface_cell": {"a": 6.67, "b": 17.38, "gamma": 90.0}}}, "values": {"surface_energy_J_per_m2": 0.67, "ionisation_energy_eV": 2.23, "electron_affinity_eV": 1.7, "ionisation_energy_hse06_eV": 2.6, "electron_affinity_hse06_eV": 1.44, "gap_at_face_eV": 0.53, "tensile_surface_stress_averaged_over_directions_N_per_m": 0.7, "outer_atoms_move_out_from_slab_middle_A": {"Sr": -0.04}}, "ground_state": {"method": "r²SCAN", "program": "dft", "energy_above_hull_meV_per_atom": 0, "magnetic_order": "none"}, "notes_on_the_results": {"notes": ["Those differ slightly, which adds to the error of any difference between the runs, and can by itself fail a check.", "The remaining notes are on the crystal's structure and ground state.", "At its size, the gap in r²SCAN is typically 20 to 40% too narrow, by our tests, and can be under half the real one."]}, "run_times": {"this_property": ["The learned potential PET-OMat, first guess at the structure, which DFT may not use (24 atoms): 17 s on 4 vCPUs (AMD EPYC).", "The learned potential PET-OMat, screening and relaxations of candidate slabs, 4 runs: from 85 s (at most 128 atoms, 1 face) to 8.4 min (at most 128 atoms, 12 faces) on 16 vCPUs (AMD EPYC), summing to 15 min.", "r²SCAN relaxation in a fixed cell, 8 runs (cell with vacuum): from 48 s (48 atoms, 8 k-points, 5 steps) to 3.0 min (144 atoms, 4 k-points, 7 steps) on 16 vCPUs (AMD EPYC), summing to 13 min.", "r²SCAN single point, 20 runs: from 17 s (72 atoms, 3 k-points, cell with vacuum) to 4.9 min (96 atoms, 45 k-points, cell with vacuum) on 16 vCPUs (AMD EPYC), summing to 30 min.", "r²SCAN single point, 2 runs (24 atoms): 45 s (70 k-points) and 56 s (80 k-points) on 4 vCPUs (AMD EPYC).", "r²SCAN single point with band energies, 3 runs (cell with vacuum): from 2.0 min (72 atoms, 10 k-points, bands at 17 k-points) to 4.9 min (144 atoms, 5 k-points, bands at 10 k-points) on 16 vCPUs (AMD EPYC), summing to 10 min.", "r²SCAN single point with band energies, 2 runs (24 atoms, bands at 1 k-point): 15 s (48 k-points) and 17 s (75 k-points) on 4 vCPUs (AMD EPYC).", "HSE06 single point with band energies (24 atoms, 48 k-points, bands at 1 k-point): 36 s on 16 vCPUs (AMD EPYC).", "HSE06 single point, 4 runs (cell with vacuum): from 2.4 min (48 atoms, 6 k-points) to 5.8 min (96 atoms, 3 k-points) on 16 vCPUs (AMD EPYC), summing to 14 min.", "r²SCAN relaxation in a fixed cell (96 atoms, 24 k-points, cell with vacuum, 5 steps): 50 min on 16 vCPUs (AMD EPYC).", "r²SCAN single point, 2 runs (cell with vacuum): 54 s (48 atoms, 6 k-points) and 17 min (96 atoms, 45 k-points) on 16 vCPUs (AMD EPYC).", "r²SCAN single point with band energies (96 atoms, 45 k-points, bands at 14 k-points, cell with vacuum): 32 min on 16 vCPUs (AMD EPYC).", "Together these used 49 vCPU-hours.", "These runs were for 5 cuts of its faces together."]}}